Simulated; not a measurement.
{"formula": "ScIr3", "space_group": "I4/mmm", "property": "electric field gradients and quadrupole couplings", "method": {"name": "r²SCAN", "program": "dft", "known_error": "These runs use's own PAW data, which differ from the ground state's."}, "notes": ["The gradients are for atoms at rest. Vzz is the tensor's principal value of largest size. A coupling is the size of eQVzz/h, for the isotope's tabulated quadrupole moment Q (Stone, IAEA, INDC(NDS)-0833, 2021). A site's number counts its element's sites in the structure's order.", "Spin–orbit coupling is left out, which can move the gradients at and beside Ir. In our tests it moved some heavy elements' by next to nothing, and Bi's in Bi₂Se₃ by over half."], "caution": "Some of these results are doubtful; see the notes after them.", "values": {"sites": {"Sc": {"Vzz_1e21_V_per_m2": -0.1, "asymmetry": 0.0, "isotope": "45Sc", "quadrupole_coupling_size_MHz": 0.517, "highest_NQR_line_MHz": 0.111}, "Ir1": {"Vzz_1e21_V_per_m2": -6.2, "asymmetry": 0.16, "Vzz_axis": "at right angles to c", "isotope": "191Ir", "quadrupole_coupling_size_MHz": 122, "highest_NQR_line_MHz": 61.4}, "Ir2": {"Vzz_1e21_V_per_m2": 12.8, "asymmetry": 0.0, "Vzz_axis": "along c", "isotope": "191Ir", "quadrupole_coupling_size_MHz": 253, "highest_NQR_line_MHz": 127}, "Ir3": {"Vzz_1e21_V_per_m2": -7.49, "asymmetry": 0.0, "Vzz_axis": "along c", "isotope": "191Ir", "quadrupole_coupling_size_MHz": 148, "highest_NQR_line_MHz": 73.9}}}, "structure": {"cell": {"a": 3.908, "c": 15.793}, "sites": [["Sc", "4e", 0, 0, 0.1195], ["Ir", "4c", 0, 0.5, 0], ["Ir", "4d", 0, 0.5, 0.25], ["Ir", "4e", 0, 0, 0.3726]], "relaxed_in": "r²SCAN", "starting_structure": "a calculated one from the Alexandria database"}, "ground_state": {"method": "r²SCAN", "program": "dft", "energy_above_hull_meV_per_atom": 32, "magnetic_order": "none"}, "notes_on_the_results": {"notes": ["At Ir1, a coarser mesh of k-points changes the gradient by 5%.", "By Löwdin's projections in the DFT code, Ir1's d orbitals hold 7.95 electrons, and dxy + dx²−y² − (dxz + dyz)/2 − dz² is +0.14, with z along the axis of Vzz; Ir2's d orbitals hold 7.98 electrons, and dxy + dx²−y² − (dxz + dyz)/2 − dz² is −0.05, with z along the axis of Vzz; Ir3's d orbitals hold 7.95 electrons, and dxy + dx²−y² − (dxz + dyz)/2 − dz² is +0.14, with z along the axis of Vzz. These counts move charge from anions to cations, so they compare only between sites with like neighbours, and to about 0.03 electron. A positive imbalance makes Vzz more positive, but uneven p orbitals, which aren't counted, often outweigh it.", "The gradient at Ir1, Ir2 and Ir3 is less sure than the known error says.", "At Sc, a coarser mesh of k-points may change the gradient by up to a quarter, or by 0.04 × 10²¹ V/m² where it is small.", "The remaining notes are on the crystal's structure and ground state.", "Another structure of this formula, one from the Materials Project in space group Pm-3m, lies 25 meV per atom below the crystal."]}, "run_times": {"this_property": ["r²SCAN single point with electric field gradients (8 atoms, 3,087 k-points): 72 s on 4 vCPUs (Intel Xeon).", "r²SCAN single point with electric field gradients on a coarser k-mesh as a check (8 atoms, 1,600 k-points): 59 s on 4 vCPUs (Intel Xeon).", "r²SCAN single point (8 atoms, 800 k-points): 21 s on 4 vCPUs (Intel Xeon).", "Together these used 10 vCPU-minutes."]}}